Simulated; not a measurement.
{"series": "Loss of Me from ZrMeₙ as a radical, in the gas", "what_changes": "the number of ligands, n", "about": "These values are gathered from the members' own records, and the series may have further members that aren't given here. A pair of members is compared in the methods that have both. The methods disagree on it if two put it in opposite orders, each by more than any stated margin, and it's otherwise too close to tell if one is within that margin. Signs are counted likewise. A percentage is null where the mean size is within the margin. Agreement between methods doesn't show that they're right.", "quantities": [{"quantity": "the reaction's enthalpy at 298 K, in kJ/mol", "methods_and_checks": ["Single points, in Gaussian bases, on PBE0-D3(BJ) structures, with shared vibrational and spin–orbit terms. CCSD(T) is in a triple-zeta basis, with MP2's correction to quadruple zeta. A member may never have been made. The check that follows covers only the members that are marked as within it. On 30 measured transition metals' bond enthalpies (nearly all to F, Cl or methyl, and none of them to Zr or Hf), ωB97M-V is off by a mean of 18 kJ/mol (4.8%), and passes the marks that were set beforehand."], "members": [{"member": "ZrMe4", "ωB97M-V": 316.1, "PBE0-D3(BJ)": 304.8, "r²SCAN-D4": 292.3, "ωB97M(2)": 313.2, "CCSD(T)": 312.8}, {"member": "ZrMe3", "note": "In ωB97M-V, ZrMe2 is a mixture of spins (⟨S²⟩ is 0.66, against 0.00 for a pure singlet), and its energy isn't corrected for that. The methods disagree on the spin of ZrMe2: the triplet is lower in PBE0-D3(BJ) and r²SCAN-D4 and ωB97M(2). Every value is for the singlet.", "ωB97M-V": 313.3, "PBE0-D3(BJ)": 310.2, "r²SCAN-D4": 298.4, "ωB97M(2)": 318.1, "CCSD(T)": 309.7}, {"member": "ZrMe2", "note": "In ωB97M-V, ZrMe2 is a mixture of spins (⟨S²⟩ is 0.66, against 0.00 for a pure singlet), and its energy isn't corrected for that. The methods disagree on the spin of ZrMe2: the triplet is lower in PBE0-D3(BJ) and r²SCAN-D4 and ωB97M(2). Every value is for the singlet. The methods disagree on the spin of ZrMe: the quartet is lower in PBE0-D3(BJ) and r²SCAN-D4. Every value is for the doublet.", "ωB97M-V": 291.4, "PBE0-D3(BJ)": 297.3, "r²SCAN-D4": 285.3, "ωB97M(2)": 291.3, "CCSD(T)": 282.1}, {"member": "ZrMe", "note": "The methods disagree on the spin of ZrMe: the quartet is lower in PBE0-D3(BJ) and r²SCAN-D4. Every value is for the doublet. Zr has a degenerate ground state, whose spin–orbit lowering (about 9 kJ/mol to first order) is treated only roughly, and may be missed in part or wholly. Every method shares that error. The methods disagree on the spin of Zr: the quintet is lower in PBE0-D3(BJ) and r²SCAN-D4. Every value is for the triplet.", "ωB97M-V": 249.6, "PBE0-D3(BJ)": 261.3, "r²SCAN-D4": 253.9, "ωB97M(2)": 248.1, "CCSD(T)": 247.3}], "agreement": {"margin": 4.0, "all methods": {"on_each_member's_sign": {"agree": 4, "disagree": 0}, "on_each_pair's_order": {"agree": 5, "disagree": 0, "too_close_to_tell": 1}}, "PBE0-D3(BJ) against ωB97M-V": {"on_each_member's_sign": {"agree": 4, "disagree": 0}, "on_each_pair's_order": {"agree": 5, "disagree": 0, "too_close_to_tell": 1}, "mean_difference": 0.8, "mean_absolute_difference_as_percent_of_the_mean_size": 2.7, "mean_absolute_difference_in_changes_between_members_as_percent_of_their_mean_size": 35.2}, "r²SCAN-D4 against ωB97M-V": {"on_each_member's_sign": {"agree": 4, "disagree": 0}, "on_each_pair's_order": {"agree": 5, "disagree": 0, "too_close_to_tell": 1}, "mean_difference": -10.1, "mean_absolute_difference_as_percent_of_the_mean_size": 4.2, "mean_absolute_difference_in_changes_between_members_as_percent_of_their_mean_size": 42.1}, "ωB97M(2) against ωB97M-V": {"on_each_member's_sign": {"agree": 4, "disagree": 0}, "on_each_pair's_order": {"agree": 5, "disagree": 0, "too_close_to_tell": 1}, "mean_difference": 0.075, "mean_absolute_difference_as_percent_of_the_mean_size": 0.8, "mean_absolute_difference_in_changes_between_members_as_percent_of_their_mean_size": 11.1}, "CCSD(T) against ωB97M-V": {"on_each_member's_sign": {"agree": 4, "disagree": 0}, "on_each_pair's_order": {"agree": 5, "disagree": 0, "too_close_to_tell": 1}, "mean_difference": -4.62, "mean_absolute_difference_as_percent_of_the_mean_size": 1.6, "mean_absolute_difference_in_changes_between_members_as_percent_of_their_mean_size": 9.6}}}, {"quantity": "the length of the bond that breaks, in Å", "methods_and_checks": ["Relaxed in PBE0-D3(BJ), in the DFT code. On 33 measured gas-phase bond lengths, PBE0-D3(BJ) is off by a mean of 0.009 Å (0.5%), and passes the marks that were set beforehand."], "members": [{"member": "ZrMe4", "PBE0-D3(BJ)": 2.215}, {"member": "ZrMe3", "PBE0-D3(BJ)": 2.205}, {"member": "ZrMe2", "PBE0-D3(BJ)": 2.177}, {"member": "ZrMe", "PBE0-D3(BJ)": 2.158}]}]}